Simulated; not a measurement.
{"formula": "C12H8F2OS", "space_group": "P-1", "property": "refractive index and optical absorption", "method": {"name": "r²SCAN+rVV10 by independent particles, moved to HSE06's gap, without excitons, local fields, phonons or spin–orbit coupling", "program": "dft", "known_error": "In our tests on three crystals of molecules or rare-gas atoms the refractive index was 6 to 9% too high, partly because their relaxed cells are denser than the measured ones."}, "notes": ["The onsets rest on HSE06's gap, which is too narrow in such crystals, and leave out excitons, which lower a real edge and so take back much of that error, or reverse it. In our two tests, that gap lay 0.3 and 0.4 eV above the measured edge of absorption.", "Coordinates of k are in the reciprocal axes of the conventional cell.", "The remaining notes are on the crystal's structure and ground state.", "In a crystal of molecules, the gap in r²SCAN+rVV10 was typically 35 to 45% narrower than by G₀W₀ in our tests."], "values": {"refractive_index_at_long_wavelengths": 1.86, "electronic_permittivity": 3.45, "refractive_index_at_589_nm": 1.93, "refractive_index_at_589_nm_by_polarisation": {"at 9° from a": 1.58, "at 26° from c": 1.99, "at 47° from b": 2.16}, "birefringence_at_long_wavelengths": 0.482, "birefringence_at_589_nm": 0.583, "abbe_number": 16, "onset_of_direct_absorption_at_1_per_μm_eV": 3.86, "onset_above_band_gap_eV": 0.09, "onset_of_direct_absorption_at_10_per_μm_eV": 3.89, "direct_absorption_at_589_nm_per_μm": 0, "efficiency_of_an_ideal_solar_cell_0.5_μm_thick_by_direct_absorption_percent": 0.2}, "structure": {"cell": {"a": 6.769, "b": 8.596, "c": 8.732, "alpha": 110.18, "beta": 95.48, "gamma": 88.51}, "sites": [["C", "2i", 0.1501, 0.2114, 0.1247], ["C", "2i", 0.1689, 0.1983, 0.2798], ["C", "2i", 0.1733, 0.364, 0.1053], ["C", "2i", 0.2119, 0.3361, 0.4199], ["C", "2i", 0.2136, 0.4979, 0.2463], ["C", "2i", 0.235, 0.4902, 0.4046], ["C", "2i", 0.2762, 0.6503, 0.5358], ["C", "2i", 0.2808, 0.7855, 0.4814], ["C", "2i", 0.3079, 0.6823, 0.7037], ["C", "2i", 0.3105, 0.9473, 0.5828], ["C", "2i", 0.3418, 0.8445, 0.8093], ["C", "2i", 0.3424, 0.9758, 0.7504], ["H", "2i", 0.1144, 0.1031, 0.0172], ["H", "2i", 0.1467, 0.0783, 0.2905], ["H", "2i", 0.1584, 0.3755, -0.015], ["H", "2i", 0.2246, 0.3248, 0.5402], ["H", "2i", 0.3062, 0.5816, 0.7517], ["H", "2i", 0.3105, 0.0488, 0.5362], ["H", "2i", 0.3656, 0.8683, 0.9398], ["H", "2i", 0.3687, 0.1016, 0.8334], ["O", "2i", 0.2346, 0.7868, 0.1436], ["S", "2i", 0.2422, 0.7074, 0.2648], ["F", "2i", -0.0107, 0.7308, 0.2851], ["F", "2i", 0.4953, 0.6742, 0.2615]], "relaxed_in": "r²SCAN+rVV10", "starting_structure": "a measured one from the Crystallography Open Database"}, "ground_state": {"method": "r²SCAN+rVV10", "program": "dft", "energy_above_hull_meV_per_atom": 290, "magnetic_order": "none"}, "notes_on_the_results": {"notes": ["Every transition is moved up by 0.68 eV, which makes the least direct gap 3.86 eV, as in HSE06. The band gap in HSE06 is 3.77 eV, and without phonons nothing is absorbed between the two.", "The transition across r²SCAN+rVV10's least direct gap, at a point near k = (−0.27, 0.19, 0.35), is weak: its Kane energy 2|p|²/m is 0.49 eV, as a mean over polarisations. The first transition at that point whose mean Kane energy is 1 eV or more lies 0.47 eV higher. But absorption is strong just above that gap, so the transition across the least direct gap doesn't describe the edge.", "Some polarisation reaches 1 per μm at 3.86 eV, and at 4.98 eV all of them do, a spread of 1.13 eV. The first polarisation lies at 32° from b and the last at 11° from a, 85° apart.", "Up to 11 eV, the mean ε₂, smoothed by 0.1 eV, has 7 peaks, of which the lowest in energy and the most prominent are 2.9 at 4.6 eV, 5.9 at 5.2 eV, 3.3 at 6.3 eV and 2.7 at 7.1 eV."]}, "run_times": {"this_property": ["HSE06 single point with band energies (48 atoms, 12 k-points, bands at 7 k-points): 21 s on 16 vCPUs (AMD EPYC).", "r²SCAN+rVV10 single point with independent-particle optics (48 atoms, 36 k-points, 198 bands, k·p interpolation between the k-points): 40 s on 16 vCPUs (Intel Xeon).", "r²SCAN+rVV10 single point with independent-particle optics (48 atoms, 36 k-points, 1 k-point for the optics, 68 empty bands): 20 s on 16 vCPUs (AMD EPYC).", "Together these used 22 vCPU-minutes."]}}